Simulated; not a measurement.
{"formula": "FeCr2O4", "space_group": "Fd-3m", "property": "the elastic constants, and the bulk, shear and Young's moduli", "method": {"name": "small strains, starting from the crystal as relaxed in PBE", "program": "our DFT code", "run_in": "PBE", "as_run": ["Our DFT code strained the relaxed crystal, in PBE."], "in_general": "The cell is strained slightly along each independent direction, its atoms are relaxed, and the elastic constants are read from the stresses, in the ground state's own method and magnetic order. The moduli are Hill's means for a dense polycrystal at 0 K. They say how a perfect crystal gives at first, and nothing of when it yields or breaks. Our DFT code, VASP or ABINIT gives the forces and stresses, and our own scripts fit the constants to them. Outside our DFT code they also relax the atoms, and they correct VASP's stress for its cutoff.", "caveats": ["The ground state's runs didn't search the filling of the open d or f shell, so a state of lower energy, perhaps with a gap, may have been missed."]}, "notes": ["Our DFT code strained the relaxed crystal, in PBE."], "values": {"bulk_modulus_in_GPa": 178, "shear_modulus_in_GPa": 60, "Young's_modulus_in_GPa": 162}, "structure": {"origin_choice": 2, "cell": {"a": 8.378}, "sites": [["Fe", "8a", 0.125, 0.125, 0.125], ["Cr", "16d", 0.5, 0.5, 0.5], ["O", "32e", 0.2609, 0.2609, 0.2609]], "relaxed_in": "PBE", "starting_structure": "a measured one from the Crystallography Open Database"}, "notes_on_the_results": {"notes": ["Elastic constants in GPa (atoms relaxed under strains of about 2%, averaged over magnetic domains): C₁₁ = 238, C₁₂ = 148, C₄₄ = 72.8.", "A polycrystal, by Hill's mean: bulk modulus 178 GPa, shear modulus 60.1 GPa, Young's modulus 162 GPa, Poisson's ratio 0.35."]}, "run_times": {"this_calculation": ["Our DFT code, PBE relaxation in a fixed cell for the elastic constants, 5 runs (14 atoms, 12×12×12 k-mesh, spin-polarised): from 1.8 min (3 steps) to 5.6 min (5 steps) on 16 vCPUs (AMD EPYC), summing to 22 min."]}}